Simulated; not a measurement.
{"formula": "Cr2Rh2N", "space_group": "R-3m", "property": "electric field gradients and quadrupole couplings", "method": {"name": "r²SCAN", "program": "dft", "known_error": "In our tests on 74 crystals, none a known magnet or with a U, 83 quadrupole couplings lay typically 10% from the measured ones, but small ones can be far off, and in four salts with nearly degenerate d orbitals Fe's Mössbauer splittings were mostly 1.6 to 3 times too large."}, "notes": ["The gradients are for atoms at rest. Vzz is the tensor's principal value of largest size. A coupling is the size of eQVzz/h, for the isotope's tabulated quadrupole moment Q (Stone, IAEA, INDC(NDS)-0833, 2021).", "The gradients are those of the magnetic state, whose order, uneven filling of the orbitals or slight distortion can give a site a gradient or an asymmetry that the structure's symmetry forbids. Where it makes a site's atoms differ, the largest is given. An NQR line leaves out the hyperfine field of that order, which would split it.", "The remaining notes are on the crystal's structure and ground state.", "A non-collinear magnetic order, of which none was calculated, may be lower.", "r²SCAN can give a metal moments that are too large, or that the real one lacks, and can choose the wrong order."], "caution": "Some of these results are doubtful; see the notes after them.", "structure": {"cell": {"a": 2.736, "c": 26.636}, "sites": [["Cr", "6c", 0, 0, 0.3795], ["Rh", "6c", 0, 0, 0.1233], ["N", "3a", 0, 0, 0]], "relaxed_in": "r²SCAN", "starting_structure": "a calculated one, made by putting other elements into a structure from the Materials Project or the Crystallography Open Database and relaxing it with the learned potential PET-OMat"}, "values": {"sites": {"Cr": {"Vzz_1e21_V_per_m2": -0.96, "asymmetry": 0.67, "isotope": "53Cr", "quadrupole_coupling_size_MHz": 3.49, "highest_NQR_line_MHz": 1.87}, "Rh": {"Vzz_1e21_V_per_m2": -0.75, "asymmetry": 0.72}, "N": {"Vzz_1e21_V_per_m2": -0.26, "asymmetry": 0.74, "Vzz_axis": "at 53° to its shortest bond (to Cr)", "isotope": "14N", "quadrupole_coupling_size_MHz": 0.13, "highest_NQR_line_MHz": 0.122}}}, "ground_state": {"method": "r²SCAN", "program": "dft", "energy_above_hull_meV_per_atom": 134, "magnetic_order": "antiferromagnetic"}, "notes_on_the_results": {"notes": ["By Löwdin's projections, N's p orbital along the axis of Vzz holds 1.42 electrons, and the two across it 1.41 each on average. These counts move charge from anions to cations, so they compare only between sites with like neighbours, and to about 0.03 electron. In our tests an imbalance of under 0.2 electron followed the gradient poorly.", "At Cr and Rh, a coarser mesh of k-points may change the gradient by up to a quarter, or by 0.04 × 10²¹ V/m² where it is small.", "The remaining notes are on the crystal's structure and ground state.", "In its magnetic order, a distortion strains the crystal by up to 0.6% and shifts atoms by up to 0.05 Å, which is averaged out in the structure that is given."]}, "run_times": {"this_property": ["r²SCAN single point with electric field gradients, 2 runs (20 atoms, spin-polarised): 61 s (432 k-points) and 2.0 min (840 k-points) on 16 vCPUs (AMD EPYC).", "r²SCAN single point (20 atoms, 600 k-points, spin-polarised): 1.9 min on 16 vCPUs (AMD EPYC).", "Together these used 79 vCPU-minutes."]}}